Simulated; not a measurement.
{"formula": "BaIrSnGe2", "space_group": "I4mm", "property": "orbital make-up of the electronic states", "method": {"name": "r²SCAN, with Löwdin's projections of the states", "program": "our DFT code", "known_error": "In our tests on 61 crystals, our DFT code and VASP agreed within 0.05 eV on a centre and 1 point on a share nine times in ten, but another choice of orbitals often changes a share by 10 to 60% of itself, and typically moves a centre by 0.1 eV, or by 0.3 for an early metal's d and 0.7 for a metal's p."}, "notes": ["Our DFT code projects the states on free atoms' orbitals, made orthogonal by Löwdin's method, and our own script averages over energy, so counts and shares are approximate.", "A shell's centre is the mean energy of the middle 80% of its filled states, over all its element's atoms, and its marks are the means around their 10% and 90% points. Its count includes its share of the bonds, so a formally empty shell has one too.", "Energies are from the Fermi level, and states are counted down to −12 eV, or −17 for Ba 5p, Sn 5s, Sn 5p, Ge 4s and Ge 4p. A shell may have gaps between its marks, so its centre is a mean and needn't be a level. Weight in a distant band can pull a mark far out, and the centre too.", "Densities of states are of both spins, and are converged to about 5%, except beside narrow peaks and in dips. Those at the Fermi level are averaged over about 0.1 eV, so beside a steep edge they take in its tail.", "The rest of the states lies in shells that aren't named, such as most elements' outer s, or in no orbital, as between the atoms. Most metals' empty p shells aren't projected on, so their neighbours' counts and shares take in part of that weight.", "The empty d shell of Ba is projected on for the shares, and not for the counts.", "The d shell of Ba is wide enough to take in part of the neighbours' states, so its weight at the Fermi level can be too high.", "These states are calculated without spin–orbit coupling, which would split Ba 5p, Ir 5d and Sn 5p."], "values": {"filled_shells": {"Ba 5p": {"electrons_per_atom": 5.9, "centre_eV": -13.31, "lower_mark_eV": -13.5, "upper_mark_eV": -11.8}, "Ir 5d": {"electrons_per_atom": 8.2, "centre_eV": -2.66, "lower_mark_eV": -4.6, "upper_mark_eV": -1.0}, "Sn 5s": {"electrons_per_atom": 1.5, "centre_eV": -7.26, "lower_mark_eV": -10.5, "upper_mark_eV": -3.0}, "Sn 5p": {"electrons_per_atom": 2.8, "centre_eV": -3.03, "lower_mark_eV": -9.1, "upper_mark_eV": -0.7}, "Ge 4s": {"electrons_per_atom": 1.6, "centre_eV": -8.35, "lower_mark_eV": -10.5, "upper_mark_eV": -3.1}, "Ge 4p": {"electrons_per_atom": 2.8, "centre_eV": -3.05, "lower_mark_eV": -7.5, "upper_mark_eV": -0.7}}, "states_at_the_fermi_level_per_eV_per_atom": 0.33, "mean_states_per_eV_per_atom_in_ranges_from_the_fermi_level": {"−1.5 to 0 eV": 0.59, "−0.3 to 0 eV": 0.32, "0 to 0.3 eV": 0.35, "0 to 1.5 eV": 0.32}, "shares_at_the_fermi_level_percent": {"Ir 5d": 26, "Ge 4p": 25, "Sn 5p": 21, "Ba 5d": 14, "Ge 4s": 5, "Sn 5s": 2, "the rest": 6}, "states_at_the_fermi_level_per_eV_per_atom_of_its_element": {"Ba 5d": 0.23, "Ir 5d": 0.43, "Sn 5s": 0.039, "Sn 5p": 0.34, "Ge 4s": 0.04, "Ge 4p": 0.2}}, "structure": {"cell": {"a": 4.677, "c": 10.524}, "sites": [["Ba", "2a", 0, 0, 0], ["Ir", "2a", 0, 0, 0.3439], ["Sn", "2a", 0, 0, 0.5943], ["Ge", "4b", 0, 0.5, 0.2561]], "relaxed_in": "r²SCAN", "starting_structure": "a calculated one from the Open Quantum Materials Database"}, "ground_state": {"method": "r²SCAN", "program": "our DFT code", "energy_above_hull_meV_per_atom": 25, "magnetic_order": "none"}, "notes_on_the_results": {"notes": ["Within 1.5 eV of the Fermi level the density of states, per eV and atom and averaged over about 0.1 eV, is highest (0.82) at −1.30 eV. Within 1.5 eV of the Fermi level it is lowest (0.15) at the upper end of that range."]}, "run_times": {"this_property": ["Our DFT code, r²SCAN single point with density of states, 2 runs (5 atoms, 8×8×8 k-mesh, 15×15×15 k-mesh for the density of states): 50 to 53 s each on 4 vCPUs (AMD EPYC).", "Of these, the runs added for the analysis of the shells (methods run: r²SCAN) used 3.5 vCPU-minutes.", "Of these, the runs added for the analysis of the Fermi level (methods run: r²SCAN) used 3.3 vCPU-minutes.", "A calculation may also rest on runs that weren't added for it."]}}